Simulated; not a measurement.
{"formula": "YPdAl4Ge2", "space_group": "R-3m", "property": "optical response and colour of a metal", "method": {"name": "r²SCAN", "program": "dft", "known_error": "In our tests on 21 metals, its reflectance near 633 nm missed the measured one by 4 percentage points in the median, but by 19 to 28 in copper, TiN and AuAl₂, and in an earlier test by 38 in VN."}, "notes": ["The spectrum is that of independent particles, without local fields or spin–orbit coupling. The free electrons' damping isn't calculated, but taken as 0.1 eV. The transitions between bands are smeared by 0.1 eV, and their lifetimes, which would smooth peaks and dips, are left out.", "A reflectance is a flat surface's at normal incidence, and the colour is that of its mirror reflection in daylight. They and ε are means over polarisations. The film is free-standing and has that mean ε, and the sunlight is AM1.5G. The sphere is far smaller than the wavelength, and a value for a range is a mean over photon energy.", "The lowest plasmon is taken as the first energy at which ε₁ rises through zero with an ε₂ under 2, or under 5 if that zero is sharp. The strongest peak of energy loss can lie far higher. Over 8 eV ε₁ often grazes zero, so the plasmon can be many eV wide, and another zero could have counted. Its energy hasn't been tested against measurement."], "structure": {"cell": {"a": 4.146, "c": 31.274}, "sites": [["Y", "3a", 0, 0, 0], ["Pd", "3b", 0, 0, 0.5], ["Al", "6c", 0, 0, 0.1917], ["Al", "6c", 0, 0, 0.4196], ["Ge", "6c", 0, 0, 0.2776]], "relaxed_in": "r²SCAN", "starting_structure": "a calculated one, made by putting other elements into a structure from the Materials Project or the Crystallography Open Database and relaxing it with the learned potential PET-OMat"}, "values": {"unscreened_plasma_energy_of_free_electrons_eV": 3.74, "least_unscreened_plasma_energy_over_polarisations_eV": 2.55, "polarisation_of_plasmon_and_onset": "across c", "lowest_plasmon_eV": 15.86, "interband_onset_eV": null, "reflectance_percent": {"450 nm": 54, "550 nm": 54, "633 nm": 50, "650 nm": 49}, "permittivity_at_633_nm": {"ε1": 17, "ε2": 22}, "interband_ε2": {"0.5 eV": 14, "0.75 eV": 25, "1 eV": 15, "1.25 eV": 14, "1.5 eV": 11, "2 eV": 23, "3 eV": 16, "5 eV": 9.2}, "colour_CIELAB": {"L*": 78, "a*": -2, "b*": 0, "C*": 2}, "sunlight_absorbed_by_an_opaque_piece_percent": 50, "daylight_through_a_10_nm_film_percent": 17, "width_of_hyperbolic_range_eV": 0.0, "absorption_of_a_small_sphere_in_water_um2_per_um3": {"400 to 700 nm": 11, "700 to 1350 nm": 5.5}, "mean_interband_ε2_from_800_to_2500_nm": 17}, "ground_state": {"method": "r²SCAN", "program": "dft", "energy_above_hull_meV_per_atom": 0, "magnetic_order": "none"}, "notes_on_the_results": {"notes": ["The free electrons' plasma energy is 3.74 eV (4.2 across c and 2.6 along c). The plasmon is given for light polarised across c, where the crystal conducts best. That polarisation's ε₁ first rises through zero at 1.10 eV, but with an ε₂ of 13 that is too damped to count as a plasmon. The lowest zero that is sharp, or has little loss, is the plasmon at 15.86 eV.", "Up to 8 eV, the mean ε₂ of the transitions between bands has local peaks of 25 at 0.8 eV, 26 at 2.2 eV and 18 at 4.1 eV. For light polarised across c, the ε₂ of the transitions between bands is already over 1 at 0.3 eV, the lowest energy that is looked at, so no onset is given. A clear window, in which it stays under 1 just above the plasmon, is looked for only where the plasmon lies under 5 eV.", "Between 0.5 and 5 eV, a small sphere of it in water absorbs with its most prominent peak at 1.10 eV, where its cross-section for each volume is 6.7 μm² per μm³ and ε is 0.02 + 13i for the polarisation that absorbs most. By 5 eV that cross-section has risen further, to 50. The sphere's plasmon needs ε₁ near −3.5 and a small ε₂.", "From 3.00 eV to 4.04 eV, ε₁ is negative for one polarisation and positive for another, and that is the widest of several such stretches. But to count as hyperbolic it has to be larger in size than ε₂ in both, and no such range is 0.05 eV wide. Within that stretch it comes nearest at 3.32 eV, where ε is 3.0 + 11i across c and −4.3 + 16i along c."]}, "run_times": {"this_property": ["r²SCAN single point with independent-particle optics (8 atoms, 432 k-points, 56 empty bands, k·p interpolation between the k-points): 10 min on 4 vCPUs (AMD EPYC)."]}}